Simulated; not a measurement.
{"formula": "BaNb4O6", "space_group": "P4/mmm", "property": "electron–phonon coupling and superconductivity", "method": {"name": "Harmonic phonons and their coupling to the electrons by linear response in r²SCAN, without spin–orbit coupling, and then the isotropic Eliashberg equations, with an assumed μ* of 0.13, the conventional value (arXiv:cond-mat/9604124), which we take at the phonons' root mean square energy", "program": "dft", "known_error": "In our tests on 39 superconductors it gave 0.3 to 5.5 times the measured transition temperature, and typically 1.3 times, on 20 its λ was typically 1.5 times the value inferred from experiment, and a few metals that hardly superconduct, or don't, got transitions of up to 12 K."}, "notes": ["The mesh of phonons stands for a supercell 12 Å wide. The electrons' smearing of 0.4 eV, with which the phonons were calculated, can hide a weak charge-density wave. For the sums over the Fermi surface, the phonons and their coupling were interpolated onto a much denser mesh.", "A transition temperature of zero means that none was found down to 0.1 K."], "structure": {"cell": {"a": 4.193, "c": 8.215}, "sites": [["Ba", "1a", 0, 0, 0], ["Nb", "2e", 0, 0.5, 0.5], ["Nb", "2h", 0.5, 0.5, 0.2536], ["O", "1b", 0, 0, 0.5], ["O", "1c", 0.5, 0.5, 0], ["O", "4i", 0, 0.5, 0.243]], "relaxed_in": "r²SCAN", "starting_structure": "a calculated one from the Materials Project"}, "values": {"electron_phonon_coupling_lambda": 0.26, "lambda_by_the_element_that_moves": {"Ba": 0.02, "Nb": 0.14, "O": 0.1}, "three_lowest_branches_share_of_lambda_percent": 6, "most_strongly_coupled_share_of_the_zone_that_gives_half_of_lambda_percent": 42, "superconducting_temperature_K": 0.0, "superconducting_temperature_at_other_mu_star_K": {"0.10": 0, "0.16": 0}, "superconducting_temperature_anisotropic_K": 0.0, "sommerfeld_coefficient_with_phonon_enhancement_mJ_per_K2_per_mol_of_formula_units": 6.6, "states_of_both_spins_at_fermi_level_per_eV_per_atom": 0.2, "plasma_energy_eV": 3.3, "root_mean_square_fermi_speed_1e6_m_per_s": 0.52, "coupling_weighted_logarithmic_mean_phonon_energy_meV": 30, "coupling_weighted_root_mean_square_phonon_energy_meV": 37, "lambda_times_mean_square_phonon_energy_meV2": 350, "phonon_energy_below_which_half_of_lambda_lies_meV": 29, "highest_phonon_energy_meV": 79}, "ground_state": {"method": "r²SCAN", "program": "dft", "energy_above_hull_meV_per_atom": 0, "magnetic_order": "none"}, "notes_on_the_results": {"notes": ["With an eighth of the points on the mesh for the Fermi surface, λ comes out 3% lower. The full mesh's density of states is within 3% of the converged one. The phonons' own mesh wasn't refined. At q = (0, 0, 0.5), q = (0.5, 0, 0.5) and q = (0.5, 0.5, 0.5) in the reciprocal axes of the cell that is given, where a distortion would double the primitive cell, the phonons are merely interpolated, so an instability there could be missed."]}, "run_times": {"this_property": ["r²SCAN single point, 2 runs (11 atoms): 6 s (64 k-points) and 17 s (576 k-points) on 4 vCPUs (AMD EPYC).", "r²SCAN relaxation (11 atoms, 294 k-points, 3 steps): 5 s on 16 vCPUs (AMD EPYC).", "r²SCAN DFPT electron–phonon coupling with its ground state, Boltzmann resistivity and Eliashberg equations (11 atoms, 216 k-points, 8-point q-mesh, 4,096-point fine k- and q-mesh): 26 min on 60 vCPUs (Intel Xeon).", "Together these used 26 vCPU-hours."]}}